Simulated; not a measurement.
{"formula": "NiVF6", "space_group": "P-1", "property": "lattice thermal conductivity", "of": {"temperature_K": 600}, "method": {"name": "the phonons' Boltzmann equation with three-phonon, four-phonon and isotope scattering but none by spins, and wave-like tunnelling between branches, on forces from r²SCAN+U", "program": "The DFT code, phono3py 4.13 and FourPhonon 1.3, with our own scripts for the force constants", "known_error": "Our test against measurement left out runs that failed such a check."}, "notes": ["The crystal is taken as perfectly ordered, and any mixing of its elements on one kind of site, as in a solid solution, would usually lower the conductivity, and greatly if their masses differ widely.", "The forces are those of the antiferromagnetic state that was calculated, at 0 K. Heat that the spins carry is left out, and so is their scattering of phonons. That scattering would lower the lattice's part, above all where the spins are disordered. In our test at 300 K, MnF₂, MnO and MnTe, and NiO and Fe₂O₃ with a U, came out at 0.7 to 1.4 times their measured conductivities, but Cr₂O₃ at 3.4 times.", "An element's sites are numbered in the order in which the structure lists them.", "Wavevectors q are in the reciprocal axes of the conventional cell.", "The remaining notes are on the crystal's structure and ground state.", "The crystal's structure is within 0.1 Å of space group R-3.", "In our tests on five chlorides and bromides, the gap in r²SCAN with a U was up to 1.5 eV too narrow. We have tested no fluoride, whose gap may be several eV too narrow.", "r²SCAN+U can choose the wrong magnetic order, or give one to a crystal that really has none.", "With a U, an order of the d orbitals can distort a crystal far more than it really does."], "caution": "Some of these results are doubtful; see the notes after them.", "values": {"conductivity_W_per_m_K": null}, "structure": {"cell": {"a": 4.961, "b": 4.977, "c": 5.298, "alpha": 89.74, "beta": 62.12, "gamma": 60.35}, "sites": [["Ni", "1a", 0, 0, 0], ["V", "1g", 0, 0.5, 0.5], ["F", "2i", 0.1201, 0.141, 0.2649], ["F", "2i", 0.1266, 0.2608, 0.7432], ["F", "2i", 0.4791, 0.3783, 0.2542]], "relaxed_in": "r²SCAN+U (U = 2.4 eV on Ni and 1 eV on V)", "starting_structure": "a calculated one, made by putting other elements into a structure from the Materials Project or the Crystallography Open Database and relaxing it with the learned potential PET-OMat"}, "ground_state": {"method": "r²SCAN+U", "program": "dft", "energy_above_hull_meV_per_atom": 0, "magnetic_order": "antiferromagnetic"}, "notes_on_the_results": {"notes": ["Those differ slightly, which adds to the error of any difference between the runs, and can by itself fail a check.", "The conductivity isn't settled, since the fitted force constants miss the cubic forces by 26.0%, where the limit is 25%. That is a failure of the fit, which in a magnet or a metal can come of the electrons changing their state as the atoms move.", "The solution itself came to 3.01 W/(m K), as a mean over directions. That and the figures below may be far off, and count as no values. The force constants were fitted to the forces in 86 randomly displaced supercells, with Born charges found by perturbation theory with PBEsol+U, on the crystal as relaxed in that, with a U of 6.2 eV on Ni and 2.4 eV on V.", "By direction, the solution came to 2.53 W/(m K) along a, 2.86 along b and 3.41 along c, and its principal values are 2.52, 2.84 and 3.67. The lowest lies 11° from a.", "The heat capacity is 3.26 MJ/(m³ K). In displacements as large as classical thermal motion's, the cubic forces are 28% of the harmonic ones. The strongest bonds set that figure, which says little of a loosely held atom. Over all the modes, most of which carry little heat, the phonons' widths are on average 6.4% of their frequencies. Four-phonon collisions make 19% of the scattering of those that carry the heat.", "Half of the heat is carried by phonons below 76 cm⁻¹, and nine tenths below 313, in a spectrum that reaches 722. Half is carried by free paths of over 5.9 nm, in modes that hold 2.2% of the heat capacity. Half is carried by phonons that are faster than 2.9 km/s, and half by those that live longer than 1.8 ps. These medians follow whichever modes still carry the heat, so more scattering can raise them.", "By frequency, in steps of 50 cm⁻¹ from zero, the shares of the heat are 28, 41, 10, 5, 3, 2, 3, 2 and 1%, with 5% above 450. By branch, counted from the lowest at each wavevector, the first 6 carry 33, 27, 16, 2, 1 and 2%, and the other 18 together 19%.", "These are the 8 modes with the largest shares of the heat on this mesh of 1,331 wavevectors, each with its number of equivalent wavevectors, its frequency, speed and lifetime, and their joint share: branch 3 at q = (0, 0, 1/11), ×2, 35 cm⁻¹, 5.2 km/s, 12 ps, 1.6%; branch 2 at q = (0, 1/11, −1/11), ×2, 21 cm⁻¹, 2.6 km/s, 35 ps, 1.1%; branch 3 at q = (1/11, 1/11, 0), ×2, 30 cm⁻¹, 4.2 km/s, 12 ps, 1.1%; branch 3 at q = (1/11, 0, 1/11), ×2, 30 cm⁻¹, 5.0 km/s, 8.4 ps, 1.1%; branch 1 at q = (1/11, 1/11, 1/11), ×2, 18 cm⁻¹, 2.3 km/s, 38 ps, 0.9%; branch 2 at q = (0, 1/11, 0), ×2, 28 cm⁻¹, 4.5 km/s, 8.5 ps, 0.9%; branch 1 at q = (0, 1/11, −1/11), ×2, 19 cm⁻¹, 2.5 km/s, 29 ps, 0.8%; branch 2 at q = (1/11, 1/11, 1/11), ×2, 22 cm⁻¹, 2.7 km/s, 22 ps, 0.8%. The modes nearest Γ also stand for the longer waves that the mesh misses, so their shares, and those of the lowest frequencies, depend on the mesh. The four-phonon rates are sampled at random, so the lifetime and share of a mode that is scattered mostly that way can be far off.", "It would be 19% higher without four-phonon scattering, the same with one isotope of each element, and 1% lower by relaxation times, which treat every collision as resisting the flow. Tunnelling between modes gives 22% of it, or 0.65 W/(m K), which is left out of the shares of the heat above. Our own correction for the longest sound waves, which phono3py's mesh samples poorly, gives 6% of the conductivity. In grains of 100 nm, whose walls scatter every phonon, it is 2.75 W/(m K), or 91% as much. That includes 0.66 W/(m K) of tunnelling, which was calculated again with the walls' scattering added to the modes' widths. Of the heat in those grains, tunnelling aside, half is carried below 82 cm⁻¹ and nine tenths below 328, and the lowest three branches carry 73%. With tunnelling, the conductivity within such a grain is 2.34 W/(m K) along a, 2.60 along b and 3.09 along c. Tunnelling isn't calculated again for the mean values without four-phonon scattering and with one isotope of each element, but is held at 0.65 W/(m K).", "By the fitted force constants, the lowest optical mode at Γ is 121 cm⁻¹, with 100% of its kinetic energy on F (52% on F3 and 38% on F1); and the lowest mode of the waves that double the cell, at q = (1/2, 1/2, 1/2), is 76 cm⁻¹, with 42% of its kinetic energy on F (21% on F2 and 20% on F3), 33% on Ni and 25% on V. A mode can be low because its atoms are heavy, so these shares needn't show which atom is held most loosely.", "At 600 K its phonons are strongly damped. Heat then also shifts their frequencies, which is left out, and can change the value by a third or more.", "A separate calculation of its harmonic spectrum, by frozen waves, found no imaginary mode at its own wavevectors.", "The remaining notes are on the crystal's structure and ground state.", "The crystal's relaxation began in space group R-3 with 8 atoms in the primitive cell, and didn't keep that symmetry."]}, "run_times": {"this_property": ["Drawing of randomly displaced supercells: 1 s on 4 vCPUs (AMD EPYC).", "r²SCAN+U single point, 88 runs (spin-polarised): from 29 s (48 atoms, 12 k-points) to 8.2 min (80 atoms, 18 k-points) on 16 vCPUs, summing to 3.1 h.", "r²SCAN+U single point (64 atoms, 12 k-points, spin-polarised): 34 min on 16 vCPUs (AMD EPYC).", "r²SCAN+U single point (80 atoms, 12 k-points, spin-polarised): 18 min on 32 vCPUs (AMD EPYC).", "r²SCAN+U single point, with its SCF unconverged (80 atoms, 12 k-points, spin-polarised): 19 min on 16 vCPUs (AMD EPYC).", "PBEsol+U single point, 4 runs (16 atoms, spin-polarised): from 6 s (24 k-points, light settings) to 19 s (60 k-points) on 4 vCPUs (AMD EPYC), summing to 43 s.", "PBEsol+U single point (16 atoms, 200 k-points, spin-polarised): 17 s on 16 vCPUs (AMD EPYC).", "PBEsol+U search for the lowest filling of the orbitals, 2 runs (16 atoms, 18 k-points, spin-polarised, light settings): 6 to 43 s each on 4 vCPUs (AMD EPYC).", "PBEsol+U relaxation (16 atoms, 60 k-points, spin-polarised, 10 steps): 18 s on 16 vCPUs (AMD EPYC).", "PBEsol+U single point with band energies, 2 runs (16 atoms, 200 k-points, spin-polarised): 14 s (bands at 14 k-points) and 23 s (bands at 134 k-points) on 16 vCPUs (AMD EPYC).", "PBEsol+U DFPT permittivity and Born charges with their ground state (16 atoms, 108 k-points, further k-points of its own for the field's response, spin-polarised): 65 s on 16 vCPUs (AMD EPYC).", "phono3py and FourPhonon, phonon Boltzmann transport with three-phonon scattering and randomly sampled four-phonon processes, after a fit of force constants to given forces (8 atoms, 1,331 three-phonon q-points): 9.6 min on 16 vCPUs (AMD EPYC).", "Together these used 77 vCPU-hours."]}}